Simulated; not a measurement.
{"material": "amorphous SiO₂/largely crystalline HfO₂ with an oxide layer of 50% C and 50% Ca", "family": "dipole layers between amorphous silica and largely crystalline hafnia", "design": {"dopant": "C", "codopant": "Ca", "share": 50}, "added_cations_1e14_per_cm2": {"C": 3.63, "Ca": 3.63}, "method": "Learned potentials made this structure. NEP89 quenched the two films, and PET-MAD relaxed them, and then, with every mass set to 25 u, melted the middle of the stack at 5000 K, held it at 3200 K for 4.5 ps, cooled it to 1400 K in 9 ps and then to 100 K, and relaxed it. r²SCAN at 500 eV (PAW, Γ point, dipole correction) then relaxed it for up to 12 steps, towards 0.12 eV/Å. Atoms tagged 0 stayed where the potentials put them, and those tagged 2 moved as one body. The undoped stacks' and crystalline oxides' values were calculated beforehand in the DFT code, with the same PAW files. A threshold shift is the vacuum step of a blank, which is the same stack with a layer of HfO₂, less this stack's. In trials with C alone, no chain of bonds joined the silica to the hafnia in 12 of 16 cells. The shift of such a cell is that of two separate faces with the oxide between them, and not of a bonded gate stack. About half of the carbon was free CO₂.", "check_against_measurements": "This method missed its check: for six elements, differences between mean shifts were 0.32 V off, where 0.25 was allowed and predicting no change gives 0.44. That supports a large change's direction, and not its size. The other quantities are unchecked. No measured shift was compared for C. No measured shift was compared for Ca.", "limits": "There is no silicon channel, gate metal or fixed charge, and the layer was put at the interface by hand. The potentials have no explicit long-range electrostatics. PET-MAD's energies favour large dipoles more than r²SCAN's do, so it probably exaggerates differences between layers. The slab's free faces can set its gap. The melt's height is fixed by an assumed volume for each oxide, which the added thickness mostly repeats.", "note": "This is one small glass. Its step scatters from glass to glass by 0.6 to 1.2 V, depending on the layer, so only the mean of many is a prediction. A state's shares are as the DFT code divides it among the atoms, and another division would give other shares.", "zero_of_the_shifts": "The blank only adds HfO₂ to HfO₂, which should shift nothing, yet its vacuum step lies 0.26 ± 0.05 V from that of the stack with no layer, for an unknown cause. So the zero of these shifts is unsure by about that much, and those from the blank were mostly more negative than the measured ones.", "threshold_shift_of_all_cells_V": {"mean": -0.777, "standard_error": 0.092, "cells": 124, "mean_from_the_stack_with_no_layer": -0.517}, "r2SCAN": {"vacuum_step_hafnia_less_silica_eV": -1.512, "slab_gap_eV": 4.185, "highest_filled_state_shares": {"O": 0.94, "Si": 0.04, "Hf": 0.0, "C": 0.0, "Ca": 0.01}, "lowest_empty_state_shares": {"O": 0.42, "Si": 0.0, "Hf": 0.43, "C": 0.14, "Ca": 0.01}, "threshold_shift_V": 0.116, "largest_force_left_eV_per_angstrom": 0.989, "dopants": {"C": {"effective_coordination_number": 2.85, "oxygen_bond_angstrom": 1.282, "share_of_its_oxygens_on_Si": 0.0, "share_of_its_oxygens_on_Hf": 0.75}, "Ca": {"effective_coordination_number": 5.02, "oxygen_bond_angstrom": 2.367, "share_of_its_oxygens_on_Si": 0.16, "share_of_its_oxygens_on_Hf": 0.74}}, "Si_O_Si_bridges": 47, "oxygens_on_one_Si": 2, "O_O_bonds": 0}, "structure_from_the_learned_potentials": {"cell_angstrom": [10.5, 10.5, 30.0], "elements": "O O Si O Si O O O O O Si Si O O O O O O O Si O O Si O O O O O Si O O O O Si O Si O Si O O Si O O O Si O O O Si O Si Si Si Si Si O O O O O O O O O Si Si Si Si O Si O Si O O O Hf O O O O O O O Hf Hf O O O O O Hf Hf O O O O O O Hf Hf O O Hf O Hf O O Hf Hf O Hf Hf O O Hf O Hf O O Hf O O O O O O Hf O Hf O O Hf O O O Hf O Hf Hf O O Hf Hf O O C O O O Ca Ca Ca O C C O O O Ca O C O O O", "tags": "11101100100001111100010011001010101110101001101101000000001100000111111121221212111222211121221111211111122112211222122221212222112211121122211211111111111111111111", "positions_angstrom": [[1.34, 3.382, 11.784], [10.228, 4.755, 9.77], [1.969, 0.559, 9.732], [2.556, 7.418, 8.95], [0.166, 2.259, 11.576], [7.376, 1.77, 13.532], [2.048, 0.667, 8.123], [3.734, 3.728, 6.19], [1.705, 9.503, 10.072], [0.396, 8.59, 7.906], [4.088, 7.032, 8.6], [5.14, 9.681, 7.071], [4.251, 5.845, 7.512], [4.832, 1.632, 12.568], [6.463, 9.994, 12.659], [8.781, 3.214, 15.233], [0.061, 7.436, 10.086], [0.803, 5.836, 11.909], [7.866, 5.01, 7.801], [4.957, 4.532, 6.874], [5.914, 10.472, 8.272], [8.263, 0.003, 9.547], [1.022, 4.642, 8.763], [4.654, 8.32, 7.81], [6.795, 1.534, 10.942], [6.25, 8.868, 10.352], [7.579, 8.41, 8.101], [7.849, 2.363, 8.54], [8.627, 2.787, 13.682], [9.134, 9.117, 6.029], [10.072, 2.046, 13.161], [1.551, 3.405, 7.852], [7.244, 4.216, 10.171], [1.189, 8.236, 9.254], [2.589, 3.563, 18.339], [10.129, 6.067, 10.792], [5.105, 7.559, 12.355], [7.139, 3.821, 8.62], [3.441, 5.346, 12.022], [9.204, 5.132, 5.658], [2.009, 4.838, 11.437], [6.347, 9.361, 5.995], [3.873, 10.435, 6.398], [2.238, 4.882, 9.813], [5.48, 9.025, 11.782], [7.524, 7.031, 5.914], [6.076, 5.291, 12.08], [0.706, 1.238, 10.461], [2.306, 0.413, 6.54], [3.261, 1.222, 10.429], [7.704, 5.474, 6.252], [7.001, 9.549, 9.096], [0.225, 5.644, 6.045], [2.143, 3.384, 6.31], [7.676, 8.526, 6.476], [5.615, 3.677, 8.091], [6.231, 4.824, 5.846], [2.024, 1.841, 5.806], [4.78, 6.5, 9.979], [9.199, 2.379, 10.838], [0.423, 7.21, 5.589], [0.58, 5.734, 7.639], [1.295, 9.807, 5.874], [1.266, 4.502, 5.481], [0.193, 8.676, 6.314], [4.804, 6.161, 11.583], [7.558, 4.911, 11.581], [8.09, 1.572, 9.961], [8.608, 6.144, 11.325], [6.364, 1.118, 12.45], [4.056, 9.75, 11.758], [3.546, 0.784, 11.999], [9.244, 6.791, 22.685], [3.419, 8.266, 20.069], [7.495, 9.544, 24.458], [5.748, 8.255, 24.079], [4.099, 0.281, 20.889], [2.249, 4.271, 22.495], [6.841, 0.458, 16.009], [3.999, 1.861, 24.517], [8.14, 8.228, 17.317], [3.335, 5.363, 20.342], [2.902, 6.975, 17.914], [9.251, 3.012, 24.083], [0.496, 0.427, 22.984], [5.753, 4.263, 22.498], [0.5, 1.861, 24.512], [4.794, 0.281, 15.03], [9.323, 3.24, 18.269], [7.559, 0.277, 20.884], [9.246, 8.256, 24.077], [7.214, 9.971, 17.844], [3.992, 9.545, 24.453], [7.496, 7.103, 24.505], [4.671, 2.555, 16.789], [8.788, 7.784, 19.751], [2.038, 1.46, 19.552], [4.391, 2.789, 20.338], [7.496, 5.672, 22.978], [9.173, 9.599, 20.469], [0.521, 5.868, 20.899], [6.35, 4.502, 18.749], [7.167, 6.868, 18.619], [0.329, 0.26, 20.784], [2.333, 10.006, 20.222], [3.994, 7.105, 24.504], [3.997, 4.3, 24.45], [2.843, 1.663, 17.65], [9.764, 4.837, 19.712], [0.492, 9.546, 24.449], [3.995, 5.674, 22.978], [4.294, 8.387, 18.194], [0.568, 5.875, 18.455], [7.501, 1.859, 24.519], [3.997, 0.427, 22.991], [0.498, 4.302, 24.446], [2.041, 6.77, 19.76], [5.75, 9.514, 22.5], [2.247, 6.794, 22.681], [5.751, 3.009, 24.085], [2.25, 1.541, 22.696], [7.62, 5.32, 20.354], [5.746, 6.787, 22.688], [0.42, 3.272, 20.229], [2.244, 9.517, 22.495], [9.249, 4.266, 22.495], [2.25, 3.013, 24.081], [5.75, 1.538, 22.703], [10.469, 1.704, 18.92], [6.29, 1.159, 18.526], [9.247, 1.542, 22.699], [7.498, 0.424, 22.992], [5.503, 6.798, 17.607], [10.468, 7.014, 15.875], [8.308, 4.074, 12.75], [2.246, 8.257, 24.074], [0.908, 1.466, 17.175], [5.754, 1.384, 20.402], [0.496, 5.676, 22.973], [7.501, 4.3, 24.453], [9.241, 9.517, 22.498], [2.578, 3.478, 20.397], [10.048, 7.642, 17.942], [0.497, 7.106, 24.5], [8.735, 5.812, 17.93], [5.622, 10.417, 15.804], [6.204, 8.754, 19.099], [7.098, 3.142, 20.388], [4.193, 4.205, 15.369], [7.101, 2.694, 16.892], [10.087, 4.647, 16.433], [4.158, 5.039, 17.687], [3.226, 10.178, 18.22], [0.308, 8.259, 15.555], [6.962, 4.247, 19.841], [0.55, 8.705, 14.436], [2.248, 0.867, 12.901], [2.831, 2.4, 15.59], [1.092, 0.606, 14.616], [9.066, 0.137, 18.653], [3.916, 3.084, 15.799], [5.466, 9.404, 16.669], [0.349, 9.041, 16.621], [0.788, 8.549, 19.456]]}, "structure_after_r2SCAN": {"cell_angstrom": [10.5, 10.5, 30.0], "elements": "O O Si O Si O O O O O Si Si O O O O O O O Si O O Si O O O O O Si O O O O Si O Si O Si O O Si O O O Si O O O Si O Si Si Si Si Si O O O O O O O O O Si Si Si Si O Si O Si O O O Hf O O O O O O O Hf Hf O O O O O Hf Hf O O O O O O Hf Hf O O Hf O Hf O O Hf Hf O Hf Hf O O Hf O Hf O O Hf O O O O O O Hf O Hf O O Hf O O O Hf O Hf Hf O O Hf Hf O O C O O O Ca Ca Ca O C C O O O Ca O C O O O", "tags": "11101100100001111100010011001010101110101001101101000000001100000111111121221212111222211121221111211111122112211222122221212222112211121122211211111111111111111111", "positions_angstrom": [[1.347, 3.374, 11.779], [10.226, 4.746, 9.773], [1.988, 0.548, 9.719], [2.556, 7.418, 8.95], [0.183, 2.249, 11.523], [7.368, 1.804, 13.463], [2.048, 0.667, 8.123], [3.734, 3.728, 6.19], [1.696, 9.504, 10.083], [0.396, 8.59, 7.906], [4.088, 7.032, 8.6], [5.14, 9.681, 7.071], [4.251, 5.845, 7.512], [4.815, 1.593, 12.596], [6.451, 9.993, 12.678], [8.862, 3.146, 15.116], [0.075, 7.427, 10.09], [0.788, 5.812, 11.915], [7.866, 5.01, 7.801], [4.957, 4.532, 6.874], [5.914, 10.472, 8.272], [8.268, -0.008, 9.545], [1.022, 4.642, 8.763], [4.654, 8.32, 7.81], [6.764, 1.512, 10.908], [6.269, 8.865, 10.359], [7.579, 8.41, 8.101], [7.849, 2.363, 8.54], [8.669, 2.759, 13.57], [9.134, 9.117, 6.029], [10.08, 1.977, 13.081], [1.551, 3.405, 7.852], [7.242, 4.219, 10.166], [1.189, 8.236, 9.254], [2.725, 3.374, 17.946], [10.128, 6.064, 10.789], [5.122, 7.549, 12.365], [7.139, 3.821, 8.62], [3.439, 5.353, 12.018], [9.204, 5.132, 5.658], [2.009, 4.836, 11.437], [6.347, 9.361, 5.995], [3.873, 10.435, 6.398], [2.232, 4.893, 9.815], [5.493, 9.008, 11.781], [7.524, 7.031, 5.914], [6.087, 5.287, 12.079], [0.725, 1.277, 10.38], [2.306, 0.413, 6.54], [3.285, 1.199, 10.418], [7.704, 5.474, 6.252], [7.001, 9.549, 9.096], [0.225, 5.644, 6.045], [2.143, 3.384, 6.31], [7.676, 8.526, 6.476], [5.615, 3.677, 8.091], [6.231, 4.824, 5.846], [2.024, 1.841, 5.806], [4.783, 6.509, 9.985], [9.193, 2.352, 10.817], [0.423, 7.21, 5.589], [0.58, 5.734, 7.639], [1.295, 9.807, 5.874], [1.266, 4.502, 5.481], [0.193, 8.676, 6.314], [4.808, 6.156, 11.585], [7.565, 4.931, 11.559], [8.081, 1.559, 9.945], [8.602, 6.169, 11.306], [6.348, 1.111, 12.417], [4.069, 9.728, 11.745], [3.541, 0.754, 11.984], [9.531, 6.582, 22.294], [3.687, 8.077, 19.723], [7.782, 9.334, 24.068], [6.034, 8.046, 23.688], [4.379, 0.119, 20.506], [2.536, 4.062, 22.104], [6.841, 0.361, 15.678], [4.286, 1.652, 24.126], [8.392, 8.044, 16.939], [3.593, 5.158, 19.905], [3.125, 6.82, 17.562], [9.538, 2.803, 23.692], [0.783, 0.218, 22.594], [6.04, 4.053, 22.107], [0.787, 1.652, 24.121], [4.592, 0.346, 15.286], [9.699, 3.08, 17.905], [7.841, 0.105, 20.496], [9.532, 8.046, 23.686], [7.468, 9.786, 17.432], [4.279, 9.336, 24.062], [7.783, 6.894, 24.114], [4.815, 2.759, 16.382], [9.051, 7.643, 19.369], [2.339, 1.27, 19.107], [4.664, 2.607, 19.807], [7.783, 5.463, 22.588], [9.458, 9.447, 20.076], [0.803, 5.649, 20.528], [6.646, 4.353, 18.426], [7.441, 6.697, 18.282], [0.624, 0.088, 20.391], [2.626, 9.838, 19.816], [4.281, 6.896, 24.114], [4.284, 4.091, 24.06], [3.155, 1.499, 17.167], [10.043, 4.607, 19.358], [0.779, 9.337, 24.058], [4.282, 5.465, 22.588], [4.54, 8.193, 17.841], [0.822, 5.696, 18.108], [7.788, 1.65, 24.129], [4.284, 0.218, 22.6], [0.785, 4.093, 24.055], [2.292, 6.598, 19.405], [6.037, 9.304, 22.109], [2.534, 6.584, 22.29], [6.038, 2.8, 23.694], [2.536, 1.332, 22.306], [7.895, 5.156, 20.051], [6.033, 6.578, 22.298], [0.696, 3.036, 19.907], [2.531, 9.308, 22.104], [9.536, 4.057, 22.104], [2.536, 2.804, 23.69], [6.037, 1.329, 22.313], [10.784, 1.511, 18.509], [6.518, 0.979, 18.141], [9.534, 1.332, 22.308], [7.785, 0.215, 22.601], [5.754, 6.607, 17.318], [10.7, 6.761, 15.519], [8.36, 4.076, 12.686], [2.532, 8.048, 23.683], [1.204, 1.192, 16.757], [6.028, 1.222, 20.022], [0.783, 5.467, 22.582], [7.788, 4.09, 24.062], [9.528, 9.307, 22.108], [2.824, 3.263, 19.981], [10.309, 7.454, 17.576], [0.784, 6.897, 24.11], [8.998, 5.639, 17.592], [5.641, 10.314, 15.67], [6.483, 8.62, 18.713], [7.418, 2.962, 20.018], [4.115, 4.422, 15.071], [7.163, 2.62, 16.577], [10.422, 4.457, 16.103], [4.376, 4.879, 17.461], [3.512, 9.995, 17.851], [0.471, 7.991, 15.136], [7.253, 4.086, 19.514], [0.612, 8.41, 13.99], [2.222, 0.804, 12.844], [2.911, 2.519, 15.268], [1.001, 0.274, 14.467], [9.327, -0.034, 18.243], [3.935, 3.271, 15.454], [5.678, 9.132, 16.264], [0.552, 8.836, 16.168], [1.054, 8.378, 19.074]]}, "run_times": ["melt and quench of 2 cells with the learned potential PET-MAD, 64 runs (164 atoms): 2,156 to 4,932 s each on 4 vCPUs (AMD EPYC, Intel Xeon).", "r²SCAN relaxation, 125 runs (164 atoms): 141 to 1,114 s each on 16 vCPUs (AMD EPYC, Intel Xeon).", "HSE06 single point, 4 runs (164 atoms): 451 to 696 s each on 16 vCPUs (AMD EPYC)."]}